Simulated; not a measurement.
{"formula": "Ti6In2N", "space_group": "P-3m1", "property": "relaxed structure and formation energy", "method": {"name": "r²SCAN", "program": "dft", "known_error": "On alloys and other crystals with few anions or none in our tests, it missed measured formation enthalpies by 0.05 eV per atom and volumes by 1.5% on average. Its competing phases and elements may have used one too. Put on one zero, their energies agreed within 0.13 meV per atom in nine of ten, but about one magnetic run in fifty ended in another state."}, "notes": ["A learned potential took the relaxation's first steps, and DFT finished it. No distortion of lower symmetry was looked for, except any that an order of spins or orbitals brings, so the crystal may be unstable against one.", "The hull is built from a list of measured and predicted phases of these elements, in the same method. Most of those were relaxed by a learned potential and then loosely by DFT, which in a few left the potential's cell as it was.", "In our tests the cohesive energies of 22 transition metals missed by 0.4 eV per atom on average, and a compound carries its elements' errors in proportion.", "The states at the Fermi level are averaged over about 0.1 eV.", "The formation energy is relative to ω-Ti (lower in r²SCAN than its usual form), tetragonal In and N₂ molecules.", "Our list of phases has no other structure of this formula, so none was compared."], "caution": "Some of these results are doubtful; see the notes after them.", "structure": {"cell": {"a": 5.94, "c": 4.812}, "sites": [["Ti", "6i", 0.1629, 0.8371, 0.2561], ["In", "2d", "1/3", "2/3", 0.7544], ["N", "1a", 0, 0, 0]], "relaxed_in": "r²SCAN", "before_relaxation": {"source": "a guess, made by putting other elements into another crystal's structure, and relaxing or resizing it with learned potentials", "space_group": "P-3m1", "cell": {"a": 5.904, "c": 4.819}, "sites": [["Ti", "6i", 0.1634, 0.8366, 0.2583], ["In", "2d", "1/3", "2/3", 0.7493], ["N", "1a", 0, 0, 0]]}}, "values": {"formation_energy_eV_per_atom": -0.662, "energy_above_hull_meV_per_atom": 0, "cohesive_energy_eV_per_atom": 4.85, "band_gap_eV": 0.0, "states_at_fermi_level_per_eV_per_atom": 0.59, "unenhanced_sommerfeld_coefficient_mJ_per_K2_per_mol_of_atoms": 1.39, "density_g_per_cm3": 6.0, "volume_Å3_per_atom": 16.34, "magnetic_order": "antiferromagnetic", "kind_of_order_is_decided_in_this_method": true, "net_moment_μB_per_formula_unit": 0.0, "dimensions_of_bonding": 3, "is_polar": false, "nearest_neighbours_Å": {"Ti–N": 2.08, "Ti–In": 2.97}, "neighbours": {"Ti": "1 N at 2.08 Å, 8 Ti at 2.88 to 3.04 Å and 4 In (3 at 2.97 and 1 at 2.98 Å)", "In": "12 Ti (9 at 2.97 and 3 at 2.98 Å) [anticuboctahedron]", "N": "6 Ti at 2.08 Å [NTi₆ octahedron]"}, "lowest_mixture_of_other_formulas": [{"formula": "Ti3InN", "space_group": "Cmcm", "share_of_atoms": 0.556, "formation_energy_eV_per_atom": -1.004, "structure_is_from": "OQMD"}, {"formula": "Ti3In", "space_group": "Pm-3m", "share_of_atoms": 0.444, "formation_energy_eV_per_atom": -0.194, "structure_is_from": "the Materials Project"}], "energy_above_that_mixture_meV_per_atom": -18}, "notes_on_the_results": {"notes": ["The relaxed crystal is itself among the listed phases, one built by analogy with a form of Ti₆In₂O.", "DFT often gives a metal weak moments that the real one lacks, so this one's may not be real.", "In its magnetic order, a distortion strains the crystal by up to 2.0% and shifts atoms by up to 0.08 Å, which is averaged out in the structure that is given."]}, "run_times": {"relaxation_and_ground_state": ["The learned potential PET-MAD, first guess at the structure, which DFT may not use (9 atoms): 13 s on 4 vCPUs (AMD EPYC).", "r²SCAN single point, 6 runs (9 atoms): from 8 s (243 k-points, light settings) to 17 s (243 k-points, spin-polarised, light settings) on 4 vCPUs (AMD EPYC), summing to 71 s.", "r²SCAN single point, 15 runs (spin-polarised): from 7 s (18 atoms, 144 k-points, light settings) to 61 s (9 atoms, 10×10×10 k-mesh) on 16 vCPUs (AMD EPYC), summing to 4.9 min.", "r²SCAN relaxation, 4 runs (spin-polarised): from 16 s (9 atoms, 384 k-points, 6 steps) to 59 s (18 atoms, 140 k-points, 8 steps) on 16 vCPUs (AMD EPYC), summing to 2.3 min.", "r²SCAN single point (9 atoms, 243 k-points, spin-polarised, light settings): 33 s on 16 vCPUs (AMD EPYC).", "r²SCAN single point with band energies (18 atoms, 500 k-points, bands at 241 k-points, spin-polarised): 76 s on 16 vCPUs (AMD EPYC).", "Together these used 2.5 vCPU-hours."]}}